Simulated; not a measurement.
{"subject": "A step of wet etching: the Si–O bond of SiF₃–OSiH₃, attacked in water by water, with 6 further water molecules", "context": "The cluster is a free molecule that stands for one site of SiO₂, with no lattice to hold it. The etchant is met in rinses and every aqueous bath. Clusters and etchants are crossed systematically, so this needn't be a workable etch, and one step's rate isn't a film's etch rate.", "cluster_smiles": "F[Si:1](F)(F)[O:2][SiH3]", "etchant_smiles": "[OH2:3]", "numbered_atoms": "1 is the centre, 2 leaves it, and 3 or an atom like it attacks. Protons on N, O, S and halogens are free to move, so the names are of the starting forms.", "total_charge": 0, "method": {"search": "A learned potential (OrbMol-v2), with a correction for the solvent that we fitted to DFT, searched at random for the complexes, intermediates and saddles, with protons passing directly or by way of the other molecules. It kept only paths on which the named etchant breaks the named bond, though a water may bind the centre too, and which leave the cluster's other bonds whole. So an attack by another of the molecules, on another bond or on a capping group may be faster. Most of that search ran on a quicker network that we taught to copy the potential, which then refined the lowest. All structures are closed shells, so no path by way of radicals, or of the solid's own electrons and holes, was searched.", "structures_and_vibrations": "B3LYP-D4 in PySCF, in a C-PCM continuum of water with SMD's radii (but at least 2 Å for metals), then converged the lowest candidates, followed each saddle downhill to both its ends by relaxations in short steps, and gave the vibrations, by differences of its forces. Its basis is def2-SVP on H to F, and def2-TZVP on heavier atoms without the main groups' f functions, with diffuse functions on N, chalcogens and halogens. Every structure, vibration and energy here is from DFT or beyond. ", "energies": "Final energies are single points by PySCF, in the def2-TZVPD basis with density fitting, in SMD's continuum of water at 25 °C, with SMD18's radii for Br and I and at least 2 Å for each metal. Elements past Kr have def2's scalar-relativistic core potentials, and there is no other relativity, no spin–orbit coupling and no counterpoise correction. The second continuum is C-PCM, with 1.2 times the van der Waals radii (1.32 Å for H, and at least 2.4 Å for metals) and no surface tensions. The values in a vacuum are on the same structures. There most ions with two or more negative charges don't bind their last electrons, which only the basis holds in. CCSD(T) is a composite estimate of its basis limit in a vacuum, with ωB97M-V's solvation energy added: Hartree–Fock in quadruple zeta, MP2's correlation extrapolated from triple and quadruple zeta (both by PySCF), and Psi4's DLPNO-CCSD(T) less its local MP2 in triple zeta, with its normal cut-offs, but for a tight one on pairs and looser ones on triples. The bases are jun-cc-pV(n+d)Z for H, B to F and Al to Cl, cc-pwCVnZ for the d block, and aug-cc-pwCVnZ less its highest diffuse shell for the heavier p block, with core potentials from Cu on. The d block's outer cores and the heavier p block's d shells are correlated, and other cores are frozen. On 14 small reactions of ours, the local approximation was 0.014 eV (0.6% of their mean size) from canonical CCSD(T) on average, and at most 0.04 eV (3%), and bound every complex a little too weakly.", "charges_and_bond_orders": "Charges, Wiberg's bond orders (both in intrinsic atomic orbitals) and frontier levels are ωB97M-V's in SMD. Atoms are numbered by their lines in that point's own structure, and angles are in degrees.", "free_energies": "A free energy adds to each method's energy the zero-point and thermal terms of a rigid rotor and harmonic oscillator, with Grimme's free-rotor entropy for soft modes, at 1 mol/L. Each state is the lowest arrangement that was found for it, with no symmetry number or entropy of conformers, so values are for one bond. Changes of conformer and of hydrogen bonds, the moves of protons away from an intermediate's centre or within the reactants' and products' complexes, and a metal's uptake of water are all taken to be fast.", "barriers_and_rates": "The barrier is the largest rise in free energy along the path, from the separate reactants, their complex, or any intermediate that is reached before that rise's top. B3LYP-D4, with estimated thermal terms, judges which minima off the path are so reached. But where such a minimum seemed deep enough to raise the barrier, and its way in lay within about 30 kJ/mol of that top, ωB97M-V at 25 °C settles it for all methods. Every method's barrier is along the path that is lowest by ωB97M-V, which needn't be its own lowest. Rates are Eyring's, with no tunnelling or recrossing. The continuum is that of pure water at 25 °C at every temperature, which is a rough stand-in for a hot or concentrated bath, and its own entropy is counted in the energy. Bringing molecules together costs a gas's entropy here, so a barrier from the separate reactants probably grows too fast with temperature, by roughly 15 kJ/mol in 100 K, and these rates give no reliable activation energy."}, "known_errors": "These calculations missed their check against measurements, in every method. On 31 measured rates of molecules in water, ωB97M-V's barriers are 13 kJ/mol (17%) off on average, which is over a hundredfold in rate. It orders 49 of 53 clearly different pairs of molecules' rates rightly, but its differences are about as far off as the measured ones are large. Against 19 etch rates of Si, Ge and their compounds, each taken as one site's barrier, it's 27 kJ/mol (30%) off, and orders only 16 of 21 clear pairs rightly, so it doesn't predict selectivities. Its 22 activation energies are 30 kJ/mol (51%) too low on average. No molecule tested an oxidation, fluoride's attack on Si, or any bond of Si or Ge but Si–O, and nothing tested HfO₂, ZrO₂, a low-k film or any III–V compound but AlN. For Si–O bonds, ωB97M-V's barriers are 13 kJ/mol (19%) too high on average for four methylsiloxanes with H₃O⁺ and OH⁻, but 30 (30%) too low against six etch rates of silica. In our own tests, three new searches in place of the one, with an earlier and less thorough way of following them up, moved 102 barriers by 4 kJ/mol (6%) on average, 13 of them by over 10, and by at most 26. Converging and vibrating the structures again in a triple-zeta basis on every atom moved 21 smaller cases' barriers by 1.2 kJ/mol (1.4%) on average, and by at most 4. The forces leave out the grid's response. Adding it, on a finer grid, moved 34 structures' free energies by 0.3 kJ/mol on average (0.4% of a typical barrier), and by at most 3.", "separate_reactants": {"about": "The zero of every level is the cluster alone at 1 mol/L, and the etchant together with its waters at 7.9 mol/L, which is pure water's 55.3 shared among such clusters, each in the continuum.", "cluster": {"centre": "Si2", "centre's_charge": 2.16, "centre's_neighbours": [{"atoms": "Si2–O5", "group": "O(Si), which leaves", "length_ang": 1.569, "bond_order": 0.81, "charge": -1.02, "hydrogen_bonds_accepted": 0}, {"atoms": "Si2–F1", "group": "F", "length_ang": 1.585, "bond_order": 0.66, "charge": -0.57, "hydrogen_bonds_accepted": 0, "angle_from_the_leaving_atom": 112}, {"atoms": "Si2–F3", "group": "F", "length_ang": 1.586, "bond_order": 0.66, "charge": -0.57, "hydrogen_bonds_accepted": 0, "angle_from_the_leaving_atom": 112}, {"atoms": "Si2–F4", "group": "F", "length_ang": 1.586, "bond_order": 0.66, "charge": -0.57, "hydrogen_bonds_accepted": 0, "angle_from_the_leaving_atom": 112}], "highest_filled_eV": -11.712, "lowest_empty_eV": 0.612}, "etchant_with_its_waters": {"molecules": "7 H₂O", "highest_filled_eV": -11.264}}, "mechanism": "associative: the centre takes a new group, and the bond breaks afterwards", "lowest_path_found": [{"point": "the reactants' complex", "molecules": "Si₂H₃OF₃ + 7 H₂O", "free_energy_at_25_C_kJ_per_mol": {"ωB97M-V": 22.7, "PBE0-D3(BJ)": 27.4, "r²SCAN-D4": 20.7, "LC-ωPBE-D3(BJ)": 26.0, "ωB97M-V in C-PCM": 25.3}, "energy_without_thermal_terms_by_ωB97M-V_kJ_per_mol": -25.6, "centre": "Si2", "centre's_charge": 2.12, "centre's_neighbours": [{"atoms": "Si2–O5", "group": "O(Si), which leaves", "length_ang": 1.579, "bond_order": 0.8, "charge": -1.01, "hydrogen_bonds_accepted": 0}, {"atoms": "Si2–F1", "group": "F", "length_ang": 1.588, "bond_order": 0.66, "charge": -0.57, "hydrogen_bonds_accepted": 0, "angle_from_the_leaving_atom": 114}, {"atoms": "Si2–F3", "group": "F", "length_ang": 1.58, "bond_order": 0.66, "charge": -0.56, "hydrogen_bonds_accepted": 0, "angle_from_the_leaving_atom": 115}, {"atoms": "Si2–F4", "group": "F", "length_ang": 1.591, "bond_order": 0.65, "charge": -0.57, "hydrogen_bonds_accepted": 0, "angle_from_the_leaving_atom": 109}]}, {"point": "held point 1", "what": "No lower saddle was found for this part, in which Si2–O11 forms. In its place this is the structure relaxed with Si2–O11 held apart, from which DFT falls to the bonded side when it's let go.", "force_left_on_that_bond_eV_per_ang": 0.05, "free_energy_at_25_C_kJ_per_mol": {"ωB97M-V": 23.0, "PBE0-D3(BJ)": 26.4, "r²SCAN-D4": 21.1, "LC-ωPBE-D3(BJ)": 25.3, "ωB97M-V in C-PCM": 30.9}, "energy_without_thermal_terms_by_ωB97M-V_kJ_per_mol": -25.4, "centre": "Si2", "centre's_charge": 2.13, "centre's_neighbours": [{"atoms": "Si2–O5", "group": "O(Si), which leaves", "length_ang": 1.57, "bond_order": 0.81, "charge": -1.02, "hydrogen_bonds_accepted": 0}, {"atoms": "Si2–F1", "group": "F", "length_ang": 1.582, "bond_order": 0.66, "charge": -0.56, "hydrogen_bonds_accepted": 0, "angle_from_the_leaving_atom": 113}, {"atoms": "Si2–F3", "group": "F", "length_ang": 1.589, "bond_order": 0.66, "charge": -0.57, "hydrogen_bonds_accepted": 0, "angle_from_the_leaving_atom": 111}, {"atoms": "Si2–F4", "group": "F", "length_ang": 1.586, "bond_order": 0.66, "charge": -0.57, "hydrogen_bonds_accepted": 0, "angle_from_the_leaving_atom": 113}, {"atoms": "Si2–O11", "group": "OH₂", "length_ang": 3.368, "bond_order": 0, "charge": -0.84, "hydrogen_bonds_accepted": 0, "angle_from_the_leaving_atom": 76}], "other_imaginary_modes_counted_as_real_per_cm": ["17i", "9i"]}, {"point": "intermediate 1", "what": "an adduct", "molecules": "Si₂H₅O₂F₃ + 6 H₂O", "free_energy_at_25_C_kJ_per_mol": {"ωB97M-V": 3.1, "PBE0-D3(BJ)": -0.9, "r²SCAN-D4": -6.8, "LC-ωPBE-D3(BJ)": -4.2, "ωB97M-V in C-PCM": 9.3}, "energy_without_thermal_terms_by_ωB97M-V_kJ_per_mol": -48.1, "centre": "Si2", "centre's_charge": 2.02, "centre's_neighbours": [{"atoms": "Si2–O5", "group": "O(Si), which leaves", "length_ang": 1.66, "bond_order": 0.67, "charge": -1.01, "hydrogen_bonds_accepted": 1}, {"atoms": "Si2–F1", "group": "F", "length_ang": 1.633, "bond_order": 0.61, "charge": -0.59, "hydrogen_bonds_accepted": 0, "angle_from_the_leaving_atom": 119}, {"atoms": "Si2–F3", "group": "F", "length_ang": 1.692, "bond_order": 0.51, "charge": -0.63, "hydrogen_bonds_accepted": 0, "angle_from_the_leaving_atom": 93}, {"atoms": "Si2–F4", "group": "F", "length_ang": 1.679, "bond_order": 0.53, "charge": -0.64, "hydrogen_bonds_accepted": 0, "angle_from_the_leaving_atom": 92}, {"atoms": "Si2–O9", "group": "OH₂", "length_ang": 1.71, "bond_order": 0.59, "charge": -0.74, "hydrogen_bonds_accepted": 0, "angle_from_the_leaving_atom": 120}]}, {"point": "saddle 1", "what": "Between the two ends of its descents, H28 moves from O12 to O7.", "unstable_mode_per_cm": "265i", "that_mode_mostly_changes": ["O7–H28", "O12–H28"], "free_energy_at_25_C_kJ_per_mol": {"ωB97M-V": 3.5, "PBE0-D3(BJ)": -0.3, "r²SCAN-D4": -7.3, "LC-ωPBE-D3(BJ)": -1.7, "ωB97M-V in C-PCM": 16.5}, "energy_without_thermal_terms_by_ωB97M-V_kJ_per_mol": -50.4, "centre": "Si2", "centre's_charge": 2.02, "centre's_neighbours": [{"atoms": "Si2–O5", "group": "O(Si), which leaves", "length_ang": 1.663, "bond_order": 0.67, "charge": -1.01, "hydrogen_bonds_accepted": 1}, {"atoms": "Si2–F1", "group": "F", "length_ang": 1.684, "bond_order": 0.52, "charge": -0.64, "hydrogen_bonds_accepted": 0, "angle_from_the_leaving_atom": 92}, {"atoms": "Si2–F3", "group": "F", "length_ang": 1.634, "bond_order": 0.61, "charge": -0.59, "hydrogen_bonds_accepted": 0, "angle_from_the_leaving_atom": 119}, {"atoms": "Si2–F4", "group": "F", "length_ang": 1.694, "bond_order": 0.51, "charge": -0.64, "hydrogen_bonds_accepted": 0, "angle_from_the_leaving_atom": 93}, {"atoms": "Si2–O12", "group": "OH₂", "length_ang": 1.703, "bond_order": 0.6, "charge": -0.76, "hydrogen_bonds_accepted": 0, "angle_from_the_leaving_atom": 120}], "other_changing_bonds": [{"atoms": "O7–H28", "length_ang": 1.296, "bond_order": 0.34}, {"atoms": "O12–H28", "length_ang": 1.134, "bond_order": 0.49}]}, {"point": "intermediate 2", "what": "an adduct", "molecules": "Si₂H₄O₂F₃⁻ + H₃O⁺ + 5 H₂O", "free_energy_at_25_C_kJ_per_mol": {"ωB97M-V": -0.7, "PBE0-D3(BJ)": -4.2, "r²SCAN-D4": -11.0, "LC-ωPBE-D3(BJ)": -5.9, "ωB97M-V in C-PCM": 12.9}, "energy_without_thermal_terms_by_ωB97M-V_kJ_per_mol": -64.4, "centre": "Si2", "centre's_charge": 2.0, "centre's_neighbours": [{"atoms": "Si2–O5", "group": "O(Si), which leaves", "length_ang": 1.669, "bond_order": 0.66, "charge": -1.01, "hydrogen_bonds_accepted": 1}, {"atoms": "Si2–F1", "group": "F", "length_ang": 1.639, "bond_order": 0.6, "charge": -0.6, "hydrogen_bonds_accepted": 0, "angle_from_the_leaving_atom": 119}, {"atoms": "Si2–F3", "group": "F", "length_ang": 1.69, "bond_order": 0.52, "charge": -0.64, "hydrogen_bonds_accepted": 0, "angle_from_the_leaving_atom": 91}, {"atoms": "Si2–F4", "group": "F", "length_ang": 1.733, "bond_order": 0.47, "charge": -0.62, "hydrogen_bonds_accepted": 1, "angle_from_the_leaving_atom": 91}, {"atoms": "Si2–O11", "group": "OH", "length_ang": 1.668, "bond_order": 0.69, "charge": -0.87, "hydrogen_bonds_accepted": 1, "angle_from_the_leaving_atom": 120}]}, {"point": "held point 2", "what": "No lower saddle was found for this part, in which Si2–O5 breaks, H18 moves from O7 to O5 and H30 moves from O13 to O7. In its place this is the structure relaxed with Si2–O5 held apart, from which DFT falls to the bonded side when it's let go.", "force_left_on_that_bond_eV_per_ang": 0.03, "free_energy_at_25_C_kJ_per_mol": {"ωB97M-V": 26.2, "PBE0-D3(BJ)": 23.6, "r²SCAN-D4": 17.6, "LC-ωPBE-D3(BJ)": 27.1, "ωB97M-V in C-PCM": 33.6}, "energy_without_thermal_terms_by_ωB97M-V_kJ_per_mol": -24.2, "centre": "Si2", "centre's_charge": 2.1, "centre's_neighbours": [{"atoms": "Si2–O5", "group": "OH(Si), which leaves", "length_ang": 3.369, "bond_order": 0, "charge": -0.93, "hydrogen_bonds_accepted": 0}, {"atoms": "Si2–F1", "group": "F", "length_ang": 1.589, "bond_order": 0.65, "charge": -0.57, "hydrogen_bonds_accepted": 0, "angle_from_the_leaving_atom": 65}, {"atoms": "Si2–F3", "group": "F", "length_ang": 1.593, "bond_order": 0.65, "charge": -0.57, "hydrogen_bonds_accepted": 0, "angle_from_the_leaving_atom": 163}, {"atoms": "Si2–F4", "group": "F", "length_ang": 1.59, "bond_order": 0.65, "charge": -0.57, "hydrogen_bonds_accepted": 0, "angle_from_the_leaving_atom": 67}, {"atoms": "Si2–O9", "group": "OH", "length_ang": 1.578, "bond_order": 0.87, "charge": -0.93, "hydrogen_bonds_accepted": 1, "angle_from_the_leaving_atom": 88}]}, {"point": "the products' complex", "molecules": "SiH₂O₂F₃⁻ + SiH₄O + H₃O⁺ + 4 H₂O", "free_energy_at_25_C_kJ_per_mol": {"ωB97M-V": 9.7, "PBE0-D3(BJ)": 3.8, "r²SCAN-D4": -2.1, "LC-ωPBE-D3(BJ)": 3.6, "ωB97M-V in C-PCM": 24.9}, "energy_without_thermal_terms_by_ωB97M-V_kJ_per_mol": -52.2, "centre": "Si2", "centre's_charge": 2.0, "centre's_neighbours": [{"atoms": "Si2–O5", "group": "OH(Si), which leaves", "length_ang": 4.345, "bond_order": 0, "charge": -0.89, "hydrogen_bonds_accepted": 1}, {"atoms": "Si2–F1", "group": "F", "length_ang": 1.641, "bond_order": 0.59, "charge": -0.61, "hydrogen_bonds_accepted": 0}, {"atoms": "Si2–F3", "group": "F", "length_ang": 1.722, "bond_order": 0.48, "charge": -0.63, "hydrogen_bonds_accepted": 1}, {"atoms": "Si2–F4", "group": "F", "length_ang": 1.698, "bond_order": 0.51, "charge": -0.65, "hydrogen_bonds_accepted": 0}, {"atoms": "Si2–O12", "group": "OH", "length_ang": 1.678, "bond_order": 0.68, "charge": -0.88, "hydrogen_bonds_accepted": 1}, {"atoms": "Si2–O13", "group": "OH", "length_ang": 1.662, "bond_order": 0.7, "charge": -0.89, "hydrogen_bonds_accepted": 1}]}], "barrier": {"at_25_C_kJ_per_mol": {"ωB97M-V": 31.7, "PBE0-D3(BJ)": 27.7, "r²SCAN-D4": 28.5, "LC-ωPBE-D3(BJ)": 33.6, "ωB97M-V in C-PCM": 33.6}, "range_over_the_methods_kJ_per_mol": 5.9, "that_range_as_percent_of_ωB97M-V's_barrier": 19, "by_ωB97M-V_it_runs": "from intermediate 3, a side well that is reached more easily than that top, to held point 2", "its_parts_by_ωB97M-V_kJ_per_mol": {"energy_in_a_vacuum": -73.5, "the_continuum": 123.0, "zero_point_energy": -10.9, "thermal_enthalpy": 2.5, "minus_T_times_entropy": -9.3}, "the_same_rise_by_the_structures'_B3LYP-D4_kJ_per_mol": 24.3}, "rates": [{"celsius": 25, "barrier_by_ωB97M-V_kJ_per_mol": 31.7, "log10_of_the_rate_per_second_in_pure_water": {"ωB97M-V": 7.2, "PBE0-D3(BJ)": 7.9, "r²SCAN-D4": 7.8, "LC-ωPBE-D3(BJ)": 6.9, "ωB97M-V in C-PCM": 6.9}}, {"celsius": 80, "barrier_by_ωB97M-V_kJ_per_mol": 35.8, "log10_of_the_rate_per_second_in_pure_water": {"ωB97M-V": 7.6, "PBE0-D3(BJ)": 7.6, "r²SCAN-D4": 8.5, "LC-ωPBE-D3(BJ)": 7.4, "ωB97M-V in C-PCM": 6.5}}, {"celsius": 160, "barrier_by_ωB97M-V_kJ_per_mol": 49.8, "log10_of_the_rate_per_second_in_pure_water": {"ωB97M-V": 7.0, "PBE0-D3(BJ)": 7.2, "r²SCAN-D4": 7.9, "LC-ωPBE-D3(BJ)": 6.9, "ωB97M-V in C-PCM": 6.1}}], "another_path": {"mechanism": "associative: the centre takes a new group, and the bond breaks afterwards", "points": ["the reactants' complex", {"point": "saddle 2", "what": "Between the two ends of its descents, Si2–O10 forms and H24 moves from O10 to O12.", "unstable_mode_per_cm": "33i", "that_mode_mostly_changes": ["Si2–O10"], "free_energy_at_25_C_kJ_per_mol": {"ωB97M-V": 29.4, "PBE0-D3(BJ)": 33.0, "r²SCAN-D4": 27.0, "LC-ωPBE-D3(BJ)": 33.3, "ωB97M-V in C-PCM": 35.5}, "energy_without_thermal_terms_by_ωB97M-V_kJ_per_mol": -28.1, "centre": "Si2", "centre's_charge": 2.09, "centre's_neighbours": [{"atoms": "Si2–O5", "group": "O(Si), which leaves", "length_ang": 1.588, "bond_order": 0.78, "charge": -1.01, "hydrogen_bonds_accepted": 0}, {"atoms": "Si2–F1", "group": "F", "length_ang": 1.613, "bond_order": 0.62, "charge": -0.59, "hydrogen_bonds_accepted": 0, "angle_from_the_leaving_atom": 103}, {"atoms": "Si2–F3", "group": "F", "length_ang": 1.593, "bond_order": 0.65, "charge": -0.57, "hydrogen_bonds_accepted": 0, "angle_from_the_leaving_atom": 118}, {"atoms": "Si2–F4", "group": "F", "length_ang": 1.59, "bond_order": 0.65, "charge": -0.57, "hydrogen_bonds_accepted": 0, "angle_from_the_leaving_atom": 117}, {"atoms": "Si2–O10", "group": "OH₂", "length_ang": 2.44, "bond_order": 0.16, "charge": -0.73, "hydrogen_bonds_accepted": 1, "angle_from_the_leaving_atom": 84}]}, "intermediate 2", "held point 2", "the products' complex"], "barrier_at_25_C_kJ_per_mol": {"ωB97M-V": 31.7, "PBE0-D3(BJ)": 33.0, "r²SCAN-D4": 28.5, "LC-ωPBE-D3(BJ)": 33.6, "ωB97M-V in C-PCM": 35.5}}, "other_minima": [{"point": "intermediate 3", "what": "an adduct", "molecules": "Si₂H₇O₃F₃ + 5 H₂O", "free_energy_at_25_C_kJ_per_mol": {"ωB97M-V": -5.5, "PBE0-D3(BJ)": 3.5, "r²SCAN-D4": -7.2, "LC-ωPBE-D3(BJ)": -6.5, "ωB97M-V in C-PCM": 5.3}, "energy_without_thermal_terms_by_ωB97M-V_kJ_per_mol": -73.7, "centre": "Si2", "centre's_charge": 1.95, "centre's_neighbours": [{"atoms": "Si2–O5", "group": "O(Si), which leaves", "length_ang": 1.706, "bond_order": 0.59, "charge": -1.05, "hydrogen_bonds_accepted": 0}, {"atoms": "Si2–F1", "group": "F", "length_ang": 1.683, "bond_order": 0.53, "charge": -0.64, "hydrogen_bonds_accepted": 0, "angle_from_the_leaving_atom": 94}, {"atoms": "Si2–F3", "group": "F", "length_ang": 1.687, "bond_order": 0.52, "charge": -0.64, "hydrogen_bonds_accepted": 0, "angle_from_the_leaving_atom": 171}, {"atoms": "Si2–F4", "group": "F", "length_ang": 1.687, "bond_order": 0.52, "charge": -0.63, "hydrogen_bonds_accepted": 0, "angle_from_the_leaving_atom": 95}, {"atoms": "Si2–O12", "group": "OH₂", "length_ang": 1.886, "bond_order": 0.41, "charge": -0.71, "hydrogen_bonds_accepted": 0, "angle_from_the_leaving_atom": 88}, {"atoms": "Si2–O13", "group": "OH₂", "length_ang": 1.868, "bond_order": 0.42, "charge": -0.71, "hydrogen_bonds_accepted": 0, "angle_from_the_leaving_atom": 87}]}], "ways_into_side_wells": [{"from": "intermediate 1", "to": "intermediate 3", "point": "saddle 3", "what": "Between the two ends of its descents, Si2–O13 forms.", "unstable_mode_per_cm": "58i", "that_mode_mostly_changes": ["Si2–O13"], "free_energy_at_25_C_kJ_per_mol": {"ωB97M-V": 18.1, "PBE0-D3(BJ)": 22.0, "r²SCAN-D4": 14.0, "LC-ωPBE-D3(BJ)": 17.6, "ωB97M-V in C-PCM": 21.6}, "energy_without_thermal_terms_by_ωB97M-V_kJ_per_mol": -39.6, "centre": "Si2", "centre's_charge": 2.02, "centre's_neighbours": [{"atoms": "Si2–O5", "group": "O(Si), which leaves", "length_ang": 1.651, "bond_order": 0.69, "charge": -1.03, "hydrogen_bonds_accepted": 0}, {"atoms": "Si2–F1", "group": "F", "length_ang": 1.681, "bond_order": 0.54, "charge": -0.62, "hydrogen_bonds_accepted": 0, "angle_from_the_leaving_atom": 92}, {"atoms": "Si2–F3", "group": "F", "length_ang": 1.642, "bond_order": 0.59, "charge": -0.6, "hydrogen_bonds_accepted": 0, "angle_from_the_leaving_atom": 143}, {"atoms": "Si2–F4", "group": "F", "length_ang": 1.627, "bond_order": 0.59, "charge": -0.6, "hydrogen_bonds_accepted": 0, "angle_from_the_leaving_atom": 110}, {"atoms": "Si2–O12", "group": "OH₂", "length_ang": 1.813, "bond_order": 0.47, "charge": -0.73, "hydrogen_bonds_accepted": 0, "angle_from_the_leaving_atom": 87}, {"atoms": "Si2–O13", "group": "OH₂", "length_ang": 3.101, "bond_order": 0.04, "charge": -0.75, "hydrogen_bonds_accepted": 1, "angle_from_the_leaving_atom": 73}]}], "net_reaction": {"about": "That bond's reaction with the neutral reagent, between separate molecules in the continuum with no explicit water, each at 1 mol/L but for water, which is pure. Against eight measured equilibria, ωB97M-V's net reactions are 28 kJ/mol (109%) too favourable for the four in which HF replaces a borate's OH, and 6 (47%) off on average for the rest.", "smiles": "F[Si](F)(F)O[SiH3] + O >> O[SiH3] + O[Si](F)(F)F", "free_energy_at_25_C_kJ_per_mol": {"ωB97M-V": 1.5, "PBE0-D3(BJ)": 1.7, "r²SCAN-D4": 0.1, "LC-ωPBE-D3(BJ)": 3.7, "CCSD(T)": 4.0, "ωB97M-V in C-PCM": 2.2}, "energy_without_thermal_terms_by_ωB97M-V_kJ_per_mol": 16.2}, "other_saddles_or_held_points": {"about": "These are the structures' own B3LYP-D4 energies, with no thermal terms, above the reactants' complex. None is on the paths above.", "list": [{"between": ["an adduct", "an adduct"], "is_a_saddle": true, "energy_kJ_per_mol": -8.1, "changing_bonds_ang": ["O–H 1.20", "O–H 1.22"]}, {"between": ["intermediate 2", "an adduct"], "is_a_saddle": true, "energy_kJ_per_mol": -5.5, "changing_bonds_ang": ["O–H 1.20", "O–H 1.22", "O–H 1.03", "O–H 1.54"]}, {"between": ["intermediate 3", "intermediate 2"], "is_a_saddle": true, "energy_kJ_per_mol": -4.9, "changing_bonds_ang": ["Si–O 2.69", "O–H 1.15", "O–H 1.27"]}, {"between": ["intermediate 2", "an adduct"], "is_a_saddle": true, "energy_kJ_per_mol": -2.7, "changing_bonds_ang": ["Si–O 2.82"]}, {"between": ["intermediate 3", "an adduct"], "is_a_saddle": true, "energy_kJ_per_mol": -1.7, "changing_bonds_ang": ["O–H 1.23", "O–H 1.03", "O–H 1.19", "O–H 1.53"]}, {"between": ["the products' complex", "an adduct"], "is_a_saddle": true, "energy_kJ_per_mol": 1.4, "changing_bonds_ang": ["Si–O 2.61"]}, {"between": ["the products' complex", "an adduct"], "is_a_saddle": true, "energy_kJ_per_mol": 4.9, "changing_bonds_ang": ["Si–O 2.77"]}]}, "starts_in_the_search": 8948, "doubts": ["Some of these results are doubtful; see the notes after them."], "series": ["Si–OSiH₃, with OH or F on the centre, in which what changes is the number of F groups on the centre", "Si–OSiH₃, with F or OSiH₃ on the centre, in which what changes is the number of OSiH₃ groups on the centre", "SiF₃ bound to another Si through O, in which what changes is the group that leaves", "Si–OSiH₃, with F or CH₃ on the centre, in which what changes is the number of CH₃ groups on the centre", "SiF₃ bound to SiH₃ through a bridge, in which what changes is the bridge", "SiF₃–OSiH₃ with each etchant"], "structures_ang": {"the separate cluster": ["F -0.840 -1.371 2.127", "Si -1.008 -0.107 1.184", "F -0.867 1.173 2.108", "F -2.503 -0.129 0.655", "O 0.038 -0.112 0.014", "Si 1.081 0.096 -1.262", "H 1.416 1.532 -1.351", "H 0.395 -0.367 -2.486", "H 2.287 -0.714 -0.989"], "the reactants' complex": ["F 1.295 -2.765 1.504", "Si 0.012 -2.108 0.840", "F 0.483 -1.291 -0.429", "F -0.821 -3.337 0.268", "O -0.887 -1.302 1.858", "Si -1.042 -0.413 3.258", "O -0.331 -0.353 -3.304", "O 1.389 1.349 -1.986", "O 1.724 0.218 1.684", "O 3.413 0.190 -0.490", "O 0.148 2.041 0.286", "O -2.351 -0.993 -1.559", "O -2.453 1.132 0.145", "H 0.024 -0.819 4.200", "H -2.373 -0.741 3.812", "H -0.953 1.025 2.947", "H 0.290 0.283 -2.870", "H -0.647 0.104 -4.098", "H 0.894 1.678 -1.181", "H 1.634 2.142 -2.487", "H 2.204 0.469 2.487", "H 2.409 0.170 0.972", "H 2.759 0.576 -1.121", "H 3.586 -0.703 -0.823", "H 0.638 1.434 0.887", "H -0.780 1.701 0.259", "H -1.639 -0.774 -2.213", "H -3.159 -1.079 -2.087", "H -3.010 1.802 -0.278", "H -2.457 0.364 -0.482"], "held point 1": ["F -0.198 0.229 1.527", "Si -0.950 -1.023 2.135", "F -1.887 -0.446 3.282", "F 0.131 -1.917 2.874", "O -1.796 -1.817 1.078", "Si -2.486 -2.836 -0.035", "O -0.539 -0.737 -1.871", "O 2.974 0.236 0.324", "O 0.176 2.795 -0.466", "O -2.112 1.285 -0.937", "O 1.306 -2.012 -0.162", "O 2.008 2.463 1.601", "O 1.600 1.054 -1.976", "H -3.251 -2.018 -0.996", "H -1.422 -3.607 -0.708", "H -3.390 -3.743 0.706", "H -0.931 -1.128 -2.665", "H -1.197 -0.077 -1.534", "H 3.941 0.206 0.369", "H 2.697 1.015 0.871", "H 0.717 2.238 -1.091", "H 0.159 3.683 -0.855", "H -1.380 1.896 -0.682", "H -2.626 1.146 -0.128", "H 1.902 -1.267 0.056", "H 0.643 -1.619 -0.767", "H 1.533 2.244 2.417", "H 1.301 2.659 0.940", "H 2.179 0.726 -1.252", "H 0.896 0.371 -2.055"], "intermediate 1": ["F 3.527 1.179 1.369", "Si 2.089 0.792 0.698", "F 1.330 1.928 1.696", "F 2.828 -0.431 -0.183", "O 1.602 1.570 -0.685", "Si 0.863 3.032 -0.967", "O -1.718 -0.647 -1.549", "O -2.540 0.881 0.582", "O 1.089 -0.401 1.406", "O -1.040 0.047 2.626", "O 0.734 -0.255 -2.639", "O -1.574 -2.972 -0.111", "O 0.953 -2.811 0.755", "H -0.502 3.057 -0.395", "H 0.784 3.172 -2.439", "H 1.671 4.138 -0.403", "H -2.349 -0.650 -2.285", "H -0.826 -0.501 -1.962", "H -2.250 0.368 -0.211", "H -3.484 0.681 0.681", "H 0.223 -0.171 1.963", "H 1.085 -1.407 1.101", "H -0.971 0.765 3.274", "H -1.651 0.382 1.909", "H 1.197 0.323 -1.997", "H 1.252 -1.074 -2.662", "H -1.690 -2.141 -0.637", "H -2.183 -2.886 0.638", "H 0.019 -2.923 0.417", "H 1.532 -3.044 0.011"], "saddle 1": ["F 0.139 0.672 2.951", "Si -0.181 1.661 1.626", "F -0.591 2.880 2.635", "F -0.635 2.620 0.306", "O 1.393 1.551 1.103", "Si 2.316 2.440 0.050", "O -2.193 0.137 -1.122", "O -0.034 0.521 -2.717", "O -1.706 -2.508 -0.720", "O -1.561 -1.903 1.935", "O 2.039 -1.231 0.972", "O -1.337 0.521 1.113", "O 0.802 -1.877 -1.435", "H 3.709 1.964 0.206", "H 1.887 2.227 -1.352", "H 2.232 3.882 0.379", "H -1.464 0.353 -1.760", "H -2.206 -0.854 -1.093", "H 0.617 -1.030 -1.893", "H -0.138 0.504 -3.682", "H -2.043 -3.306 -1.154", "H -0.761 -2.392 -1.021", "H -1.623 -2.292 1.026", "H -0.748 -2.270 2.317", "H 1.865 -0.282 1.141", "H 1.593 -1.695 1.697", "H -1.381 -0.401 1.551", "H -1.740 0.425 0.058", "H 1.248 -1.628 -0.591", "H 0.498 1.312 -2.530"], "intermediate 2": ["F 1.999 -2.389 1.853", "Si 1.157 -1.273 0.998", "F 2.479 -1.093 -0.041", "F -0.148 -1.508 2.113", "O 0.197 -1.790 -0.265", "Si -1.371 -2.323 -0.355", "O -1.662 1.833 -0.798", "O 2.490 2.131 -0.084", "O -2.312 -0.082 2.962", "O -0.967 1.688 1.644", "O 1.192 0.339 1.428", "O 1.022 -0.906 -2.785", "O 0.700 1.696 -2.126", "H -1.576 -3.527 0.483", "H -1.606 -2.667 -1.776", "H -2.318 -1.258 0.051", "H -2.189 1.057 -1.046", "H -0.824 1.768 -1.330", "H 1.918 2.032 -0.884", "H 3.384 1.906 -0.383", "H -1.642 -0.763 2.742", "H -3.130 -0.381 2.535", "H -1.291 1.749 0.661", "H -1.606 1.078 2.152", "H -0.082 1.163 1.605", "H 1.795 0.927 0.896", "H 1.940 -1.129 -2.998", "H 0.865 -1.292 -1.894", "H 0.741 2.253 -2.919", "H 0.847 0.764 -2.441"], "held point 2": ["F 0.754 -2.264 -0.211", "Si -0.300 -2.120 0.970", "F 0.414 -2.729 2.257", "F -1.489 -3.127 0.650", "O -1.589 -1.709 -2.116", "Si -3.203 -1.495 -1.864", "O 0.030 0.431 -2.401", "O -1.256 1.328 -0.157", "O -0.757 -0.644 1.288", "O 1.187 0.850 2.703", "O 3.202 -0.296 1.157", "O 0.845 2.805 0.805", "O 2.225 1.138 -1.020", "H -3.822 -2.838 -1.933", "H -3.803 -0.616 -2.903", "H -3.482 -0.895 -0.534", "H 0.057 0.886 -3.256", "H -0.988 -0.931 -2.233", "H -0.608 1.990 0.185", "H -0.914 1.101 -1.055", "H -0.991 0.153 0.638", "H 0.406 0.325 2.430", "H 1.154 0.899 3.671", "H 1.019 2.278 1.620", "H 2.538 0.033 1.805", "H 3.163 -1.262 1.219", "H 1.815 1.841 -0.473", "H 0.901 3.738 1.062", "H 2.590 0.515 -0.349", "H 0.903 0.614 -1.953"], "the products' complex": ["F -2.362 -0.647 -2.990", "Si -1.218 -0.320 -1.860", "F -2.481 0.113 -0.773", "F -0.010 -0.708 -2.990", "O 2.529 -0.095 0.328", "Si 3.248 1.075 -0.609", "O -0.551 2.340 0.751", "O 0.580 0.419 1.953", "O -3.433 0.052 1.763", "O 1.833 -2.390 -0.706", "O -1.204 -1.446 1.858", "O -0.642 1.249 -1.712", "O -0.711 -1.564 -0.881", "H 4.638 0.683 -0.952", "H 3.251 2.311 0.204", "H 2.483 1.290 -1.862", "H -1.458 2.490 1.060", "H 0.090 1.219 1.502", "H 1.356 0.183 1.337", "H -0.077 -0.363 1.956", "H -3.337 0.906 2.211", "H -3.183 0.220 0.831", "H 0.882 -2.149 -0.868", "H 2.330 -0.995 -0.089", "H -2.066 -0.968 1.994", "H -1.184 -2.186 2.484", "H 0.162 1.427 -2.222", "H -0.637 1.998 -0.179", "H 2.211 -2.563 -1.582", "H -1.040 -1.585 0.044"], "saddle 2": ["F 3.738 0.749 0.622", "Si 2.531 -0.006 -0.137", "F 2.951 0.275 -1.647", "F 1.305 0.871 0.372", "O 2.636 -1.497 0.397", "Si 2.168 -3.075 0.596", "O -2.009 1.788 1.548", "O -0.532 3.265 -0.202", "O -2.996 0.440 -0.725", "O 0.640 -0.855 -1.426", "O -0.788 -0.509 2.482", "O -1.386 -1.704 0.049", "O -0.775 1.379 -2.198", "H 1.826 -3.658 -0.720", "H 3.314 -3.790 1.195", "H 1.001 -3.117 1.502", "H -1.451 2.394 0.994", "H 0.852 -1.502 -2.116", "H -2.516 2.361 2.142", "H 0.399 3.291 0.068", "H -2.336 0.802 -1.354", "H -2.813 0.932 0.105", "H -0.198 0.593 -2.045", "H -0.116 -1.246 -0.892", "H 0.163 -0.350 2.575", "H -1.168 0.364 2.221", "H -2.052 -1.041 -0.253", "H -1.136 -1.382 0.948", "H -0.698 1.593 -3.140", "H -0.554 2.635 -0.962"], "intermediate 3": ["F -0.259 -1.936 -2.807", "Si 0.216 -0.639 -1.846", "F 1.738 -1.323 -1.594", "F 0.774 0.243 -3.172", "O -1.328 0.085 -1.831", "Si -2.048 1.290 -2.655", "O 3.126 0.748 0.544", "O -2.495 -0.684 1.003", "O 1.461 0.399 2.712", "O 1.324 -2.113 1.629", "O -0.721 1.372 1.354", "O 0.809 0.763 -0.732", "O -0.318 -1.585 -0.326", "H -2.186 0.978 -4.103", "H -1.310 2.575 -2.530", "H -3.409 1.481 -2.091", "H -3.290 -0.527 0.468", "H 3.651 -0.058 0.416", "H 0.362 -1.793 0.395", "H -2.792 -1.211 1.762", "H 0.638 0.828 2.376", "H 2.706 0.642 1.428", "H 1.427 -1.251 2.102", "H 2.214 -2.339 1.315", "H -1.470 0.731 1.312", "H -1.116 2.254 1.426", "H 0.196 1.044 0.005", "H 1.522 0.613 3.654", "H -1.150 -1.278 0.119", "H 1.727 0.692 -0.333"], "saddle 3": ["F -0.077 0.040 -3.533", "Si 0.381 0.790 -2.100", "F 1.665 -0.229 -2.014", "F 0.933 2.148 -2.805", "O -1.188 0.990 -1.623", "Si -2.682 0.589 -2.185", "O 2.688 0.199 0.956", "O -2.122 -0.730 1.223", "O 1.345 1.009 3.217", "O 2.048 -2.480 0.511", "O -0.806 1.571 1.547", "O 0.870 1.325 -0.438", "O -0.420 -1.796 -0.588", "H -2.831 -0.879 -2.325", "H -2.948 1.233 -3.495", "H -3.665 1.088 -1.195", "H -2.144 -1.291 2.012", "H 2.527 -0.767 0.858", "H 0.438 -2.113 -0.227", "H -1.514 -1.191 0.587", "H 0.544 1.303 2.724", "H 2.313 0.441 1.839", "H 2.659 -2.930 -0.094", "H 2.011 -3.048 1.297", "H -1.370 0.749 1.485", "H -1.415 2.324 1.591", "H 0.152 1.490 0.253", "H 1.705 1.814 3.618", "H -0.748 -2.515 -1.147", "H 1.652 0.864 0.050"]}, "notes_on_the_results": {"doubts": ["The highest point of the climb is held point 2, and no saddle, so the barrier is only a rough one."]}, "run_times": ["search by a learned potential (OrbMol-v2) plus a model of solvation (30 atoms): 887 s on 32 vCPUs (Intel Xeon).", "convergence of saddles, with the descents to their ends, by B3LYP-D4 in C-PCM water, in PySCF, 12 runs (30 atoms): 372 to 1,286 s each on 16 vCPUs (AMD EPYC, Intel Xeon).", "relaxation of the lowest candidates by B3LYP-D4 in C-PCM water, in PySCF, 6 runs (30 atoms): 274 to 606 s each on 16 vCPUs (AMD EPYC, Intel Xeon).", "vibrations by B3LYP-D4 in C-PCM water, in PySCF, 10 runs (30 atoms): 662 to 1,026 s each on 32 vCPUs (AMD EPYC, Intel Xeon).", "def2-TZVPD single points in PySCF, in four functionals in SMD water, and in ωB97M-V also in C-PCM and a vacuum, 17 runs (30 atoms): 579 to 984 s each on 8 vCPUs (AMD EPYC, Intel Xeon).", "search by a learned potential (OrbMol-v2) plus a model of solvation, 3 runs (21 to 30 atoms): 425 to 1,455 s each on 16 vCPUs (AMD EPYC, Intel Xeon).", "search by a learned potential (OrbMol-v2) plus a model of solvation, 4 runs (3 to 9 atoms): 10 to 175 s each on 4 vCPUs (AMD EPYC).", "relaxation of the lowest candidates by B3LYP-D4 in C-PCM water, in PySCF, 5 runs (3 to 21 atoms): 16 to 242 s each on 4 vCPUs (AMD EPYC).", "vibrations by B3LYP-D4 in C-PCM water, in PySCF, 4 runs (3 to 9 atoms): 7 to 130 s each on 4 vCPUs (AMD EPYC).", "vibrations by B3LYP-D4 in C-PCM water, in PySCF (21 atoms): 243 s on 16 vCPUs (AMD EPYC).", "def2-TZVPD single points in PySCF, in four functionals in SMD water, and in ωB97M-V also in C-PCM and a vacuum, 5 runs (3 to 21 atoms): 18 to 243 s each on 4 vCPUs (AMD EPYC)."]}